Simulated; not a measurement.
{"formula": "C13H15F5OZn", "space_group": "P-1", "property": "Bader charges", "method": {"name": "r²SCAN+rVV10, with Bader's analysis of the density", "program": "our DFT code", "known_error": "In our tests on over 100 crystals, our DFT code's and VASP's mean charges of an element differed by 0.01 e in the median, and by about 0.3 e at most, in perchlorates, where our DFT code's match a calculation with all the electrons."}, "notes": ["Sites are numbered by element in the order of the structure's list, and are given only where an element's atoms differ by 0.05 e or more.", "A Bader charge is not an oxidation state: in a salt it's usually smaller, and in an alloy it also counts how the atoms share the space.", "Our own script averages the atoms' charges, and gives any maximum of the density on a bond between two like atoms of a non-metal or metalloid to those atoms.", "The remaining notes are on the crystal's structure and ground state.", "In a crystal of molecules, the gap in r²SCAN+rVV10 was typically 35 to 45% narrower than by G₀W₀ in our tests."], "values": {"mean_charges_e": {"Zn": 1.14, "H": 0.0, "C": 0.26, "O": -1.21, "F": -0.68}, "charges_of_unlike_sites_e": {"H1": 0.01, "H2": -0.03, "H3": 0.01, "H4": 0.01, "H5": 0.03, "H6": 0.01, "H7": -0.03, "H8": 0.01, "H9": -0.02, "H10": 0.02, "H11": 0.02, "H12": 0.01, "H13": 0.01, "H14": 0.0, "H15": -0.01, "C1": 0.06, "C2": 0.55, "C3": -0.02, "C4": 0.61, "C5": -0.13, "C6": 0.51, "C7": -0.02, "C8": 0.63, "C9": 0.55, "C10": 0.06, "C11": 0.63, "C12": -0.02, "C13": -0.01}, "mean_basin_volumes_Å3": {"Zn": 14.5, "H": 7.0, "C": 8.5, "O": 13.4, "F": 15.7}}, "structure": {"cell": {"a": 7.581, "b": 9.269, "c": 10.746, "alpha": 112.14, "beta": 100.63, "gamma": 99.38}, "sites": [["Zn", "2i", 0.0629, 0.161, 0.1121], ["H", "2i", 0.028, 0.1833, 0.6856], ["H", "2i", 0.0978, 0.72, 0.0456], ["H", "2i", 0.0549, 0.4082, 0.9116], ["H", "2i", 0.1807, 0.6717, 0.1844], ["H", "2i", 0.1564, 0.0951, 0.3751], ["H", "2i", 0.1758, 0.0066, 0.7524], ["H", "2i", 0.2499, 0.0162, 0.2312], ["H", "2i", 0.2965, 0.9593, 0.3693], ["H", "2i", 0.2992, 0.3338, 0.9992], ["H", "2i", 0.2874, 0.3797, 0.7843], ["H", "2i", 0.4462, 0.1235, 0.0339], ["H", "2i", 0.3959, 0.2228, 0.7192], ["H", "2i", 0.3926, 0.7229, 0.9749], ["H", "2i", 0.4803, 0.5979, 0.133], ["H", "2i", 0.5157, 0.0883, 0.8789], ["C", "2i", -0.0163, 0.154, 0.7665], ["C", "2i", 0.0199, 0.4573, 0.3154], ["C", "2i", 0.0609, 0.6989, 0.1325], ["C", "2i", 0.0761, 0.6111, 0.4225], ["C", "2i", 0.1426, 0.3743, 0.2593], ["C", "2i", 0.1466, 0.1058, 0.8354], ["C", "2i", 0.1882, 0.9873, 0.3064], ["C", "2i", 0.2643, 0.6866, 0.4767], ["C", "2i", 0.3287, 0.4538, 0.3167], ["C", "2i", 0.3259, 0.2408, 0.9099], ["C", "2i", 0.3921, 0.6077, 0.4235], ["C", "2i", 0.3839, 0.3159, 0.8147], ["C", "2i", 0.4826, 0.1786, 0.9657], ["O", "2i", 0.0958, 0.0447, 0.9312], ["F", "2i", 0.0468, 0.3123, 0.5258], ["F", "2i", 0.1639, 0.6126, 0.7332], ["F", "2i", 0.3222, 0.8342, 0.5799], ["F", "2i", 0.427, 0.3201, 0.5233], ["F", "2i", 0.4578, 0.38, 0.2707]], "relaxed_in": "r²SCAN+rVV10", "starting_structure": "a measured one from the Crystallography Open Database"}, "ground_state": {"method": "r²SCAN+rVV10", "program": "our DFT code", "energy_above_hull_meV_per_atom": 272, "magnetic_order": "none"}, "notes_on_the_results": {"notes": ["The basins leave out 3% of the cell, where the density is under 0.001 electrons per bohr³.", "The remaining notes are on the crystal's structure and ground state.", "Its volume ends 8% smaller than in the measured structure from which it began. The calculation leaves out thermal and zero-point expansion."]}, "run_times": {"this_property": ["Our DFT code, r²SCAN+rVV10 single point with Bader charges (70 atoms, 72 k-points): 41 s on 16 vCPUs (AMD EPYC)."]}}